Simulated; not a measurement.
{"formula": "Sr2CoTeO6", "space_group": "P2_1/c", "property": "infrared spectrum", "method": {"name": "r²SCAN+U (U = 2.3 eV on Co), from the harmonic vibrations at Γ and the Born charges, with those charges from Berry phases, and with the electronic permittivity in HSE06", "program": "dft", "known_error": "In our tests of r²SCAN on 200 measured infrared and Raman lines of 41 crystals, half of the frequencies were within 1.6% and nine in ten within 7%, soft ones worst, but no intensity was compared with a measurement; none of those tests was on a magnet."}, "notes": ["In our tests HSE06's electronic permittivity was 5% below the measured one in MnO, and 7 to 25% below PBEsol+U's in four oxides.", "By symmetry, the optical modes are 12Ag + 12Bg, seen in Raman spectra alone; and 17Au + 16Bu, seen in infrared spectra alone.", "Only a few kinds of bond are examined in naming a mode's motion, so it may also stretch others.", "The magnetic order has less symmetry than the atoms, and the modes are averaged over its domains, so any splitting that it causes is left out.", "The lines are at their harmonic, transverse frequencies. Stability away from Γ wasn't calculated. Intensities are areas, averaged over directions and for a mole of the formula as it's written. A relative one has the largest as 100, and is null where symmetry forbids the line. Brackets give the direction of the field that is absorbed. Only the main shares of the kinetic energy are given.", "The values leave out spin–orbit coupling.", "The remaining notes are on the crystal's structure and ground state.", "In our tests on oxides, the gap in r²SCAN with a U missed measured ones by 0.5 eV on average, and was about as often too wide as too narrow.", "r²SCAN+U can choose the wrong magnetic order, or give one to a crystal that really has none."], "caution": "Some of these results are doubtful; see the notes after them.", "structure": {"cell": {"a": 5.654, "b": 5.622, "c": 9.744, "beta": 125.37}, "sites": [["Sr", "4e", 0.2533, 0.0151, 0.7503], ["Co", "2a", 0, 0, 0], ["Te", "2d", 0.5, 0, 0.5], ["O", "4e", 0.2047, 0.0064, 0.261], ["O", "4e", 0.269, 0.7174, 0.0293], ["O", "4e", 0.3143, 0.2374, 0.0295]], "relaxed_in": "r²SCAN+U (U = 2.3 eV on Co)", "starting_structure": "a calculated one from the Materials Project"}, "values": {"infrared_active_lines": 33, "strongest_line_cm-1": 636, "its_intensity_km_per_mol": 873, "total_intensity_km_per_mol": 6572, "highest_polar_longitudinal_frequency_cm-1": 740, "lines": [{"frequency_cm-1": 71, "symmetry": "Ag", "relative_intensity": null, "raman_active": true, "kinetic_energy": "Sr 57%, O 43%"}, {"frequency_cm-1": 91, "symmetry": "Bg", "relative_intensity": null, "raman_active": true, "kinetic_energy": "O 81%, Sr 19%"}, {"frequency_cm-1": 94, "symmetry": "Au (∥ b)", "relative_intensity": 0, "raman_active": false, "kinetic_energy": "Sr 76%"}, {"frequency_cm-1": 98, "symmetry": "Bg", "relative_intensity": null, "raman_active": true, "kinetic_energy": "O 86%"}, {"frequency_cm-1": 106, "symmetry": "Bu (⊥ b)", "relative_intensity": 2, "raman_active": false, "kinetic_energy": "Sr 74%, Te 17%"}, {"frequency_cm-1": 115, "symmetry": "Ag", "relative_intensity": null, "raman_active": true, "kinetic_energy": "Sr 53%, O 47%"}, {"frequency_cm-1": 116, "symmetry": "Bg", "relative_intensity": null, "raman_active": true, "kinetic_energy": "Sr 85%, O 15%"}, {"frequency_cm-1": 117, "symmetry": "Au (∥ b)", "relative_intensity": 5, "raman_active": false, "kinetic_energy": "Sr 77%"}, {"frequency_cm-1": 134, "symmetry": "Bu (⊥ b)", "relative_intensity": 2, "raman_active": false, "kinetic_energy": "Te 35%, Co 30%, O 25%"}, {"frequency_cm-1": 141, "symmetry": "Ag", "relative_intensity": null, "raman_active": true, "kinetic_energy": "Sr 95%"}, {"frequency_cm-1": 143, "symmetry": "Au (∥ b)", "relative_intensity": 21, "raman_active": false, "kinetic_energy": "Sr 39%, Te 27%, O 19%"}, {"frequency_cm-1": 146, "symmetry": "Bg", "relative_intensity": null, "raman_active": true, "kinetic_energy": "Sr 86%"}, {"frequency_cm-1": 149, "symmetry": "Au (∥ b)", "relative_intensity": 9, "raman_active": false, "kinetic_energy": "Sr 38%, Co 32%, Te 16%"}, {"frequency_cm-1": 150, "symmetry": "Bu (⊥ b)", "relative_intensity": 25, "raman_active": false, "kinetic_energy": "Sr 59%, Te 17%"}, {"frequency_cm-1": 162, "symmetry": "Bu (⊥ b)", "relative_intensity": 17, "raman_active": false, "kinetic_energy": "Sr 59%, Te 16%"}, {"frequency_cm-1": 166, "symmetry": "Ag", "relative_intensity": null, "raman_active": true, "kinetic_energy": "Sr 80%, O 20%"}, {"frequency_cm-1": 167, "symmetry": "Bg", "relative_intensity": null, "raman_active": true, "kinetic_energy": "Sr 80%, O 20%"}, {"frequency_cm-1": 171, "symmetry": "Au (∥ b)", "relative_intensity": 0, "raman_active": false, "kinetic_energy": "Co 47%, Te 42%"}, {"frequency_cm-1": 197, "symmetry": "Ag", "relative_intensity": null, "raman_active": true, "kinetic_energy": "O 94%"}, {"frequency_cm-1": 201, "symmetry": "Au (∥ b)", "relative_intensity": 5, "raman_active": false, "kinetic_energy": "Co 52%, Te 25%, O 23%"}, {"frequency_cm-1": 209, "symmetry": "Bu (⊥ b)", "relative_intensity": 3, "raman_active": false, "kinetic_energy": "Co 58%, O 26%"}, {"frequency_cm-1": 211, "symmetry": "Ag", "relative_intensity": null, "raman_active": true, "kinetic_energy": "O 92%"}, {"frequency_cm-1": 214, "symmetry": "Au (∥ b)", "relative_intensity": 39, "raman_active": false, "kinetic_energy": "Co 72%, O 22%"}, {"frequency_cm-1": 220, "symmetry": "Bu (⊥ b)", "relative_intensity": 48, "raman_active": false, "kinetic_energy": "Co 70%, O 23%"}, {"frequency_cm-1": 224, "symmetry": "Bu (⊥ b)", "relative_intensity": 48, "raman_active": false, "kinetic_energy": "Co 64%, O 26%"}, {"frequency_cm-1": 228, "symmetry": "Au (∥ b)", "relative_intensity": 0, "raman_active": false, "kinetic_energy": "Co 45%, O 31%, Sr 18%"}, {"frequency_cm-1": 254, "symmetry": "Bg", "relative_intensity": null, "raman_active": true, "kinetic_energy": "O 86%"}, {"frequency_cm-1": 265, "symmetry": "Au (∥ b)", "relative_intensity": 1, "raman_active": false, "kinetic_energy": "O 92%"}, {"frequency_cm-1": 278, "symmetry": "Au (∥ b)", "relative_intensity": 0, "raman_active": false, "kinetic_energy": "O 85%"}, {"frequency_cm-1": 288, "symmetry": "Bu (⊥ b)", "relative_intensity": 0, "raman_active": false, "kinetic_energy": "O 90%"}, {"frequency_cm-1": 295, "symmetry": "Bu (⊥ b)", "relative_intensity": 0, "raman_active": false, "kinetic_energy": "O 87%"}, {"frequency_cm-1": 325, "symmetry": "Au (∥ b)", "relative_intensity": 0, "raman_active": false, "kinetic_energy": "O 91%"}, {"frequency_cm-1": 332, "symmetry": "Bu (⊥ b)", "relative_intensity": 0, "raman_active": false, "kinetic_energy": "O 90%"}, {"frequency_cm-1": 361, "symmetry": "Au (∥ b)", "relative_intensity": 68, "raman_active": false, "kinetic_energy": "O 55%, Te 41%"}, {"frequency_cm-1": 361, "symmetry": "Ag", "relative_intensity": null, "raman_active": true, "kinetic_energy": "O 100%"}, {"frequency_cm-1": 370, "symmetry": "Bu (⊥ b)", "relative_intensity": 70, "raman_active": false, "kinetic_energy": "O 60%, Te 36%"}, {"frequency_cm-1": 381, "symmetry": "Bu (⊥ b)", "relative_intensity": 91, "raman_active": false, "kinetic_energy": "O 63%, Te 33%"}, {"frequency_cm-1": 391, "symmetry": "Bg", "relative_intensity": null, "raman_active": true, "kinetic_energy": "O 99%"}, {"frequency_cm-1": 392, "symmetry": "Bu (⊥ b)", "relative_intensity": 7, "raman_active": false, "kinetic_energy": "O 65%, Te 27%"}, {"frequency_cm-1": 405, "symmetry": "Bg", "relative_intensity": null, "raman_active": true, "kinetic_energy": "O 100%"}, {"frequency_cm-1": 413, "symmetry": "Au (∥ b)", "relative_intensity": 0, "raman_active": false, "kinetic_energy": "O 71%, Te 22%"}, {"frequency_cm-1": 417, "symmetry": "Ag", "relative_intensity": null, "raman_active": true, "kinetic_energy": "O 100%"}, {"frequency_cm-1": 427, "symmetry": "Ag", "relative_intensity": null, "raman_active": true, "kinetic_energy": "O 100%"}, {"frequency_cm-1": 449, "symmetry": "Bg", "relative_intensity": null, "raman_active": true, "kinetic_energy": "O 100%"}, {"frequency_cm-1": 465, "symmetry": "Au (∥ b)", "relative_intensity": 1, "raman_active": false, "kinetic_energy": "O 82%"}, {"frequency_cm-1": 551, "symmetry": "Ag", "relative_intensity": null, "raman_active": true, "kinetic_energy": "O 100%", "motion": "stretches Te–O"}, {"frequency_cm-1": 551, "symmetry": "Ag", "relative_intensity": null, "raman_active": true, "kinetic_energy": "O 100%", "motion": "stretches Te–O"}, {"frequency_cm-1": 553, "symmetry": "Bg", "relative_intensity": null, "raman_active": true, "kinetic_energy": "O 100%", "motion": "stretches Te–O"}, {"frequency_cm-1": 636, "symmetry": "Au (∥ b)", "relative_intensity": 100, "raman_active": false, "kinetic_energy": "O 91%", "motion": "stretches Te–O"}, {"frequency_cm-1": 637, "symmetry": "Bu (⊥ b)", "relative_intensity": 7, "raman_active": false, "kinetic_energy": "O 90%", "motion": "stretches Te–O"}, {"frequency_cm-1": 644, "symmetry": "Bu (⊥ b)", "relative_intensity": 89, "raman_active": false, "kinetic_energy": "O 91%", "motion": "stretches Te–O"}, {"frequency_cm-1": 647, "symmetry": "Au (∥ b)", "relative_intensity": 0, "raman_active": false, "kinetic_energy": "O 90%", "motion": "stretches Te–O"}, {"frequency_cm-1": 651, "symmetry": "Bu (⊥ b)", "relative_intensity": 90, "raman_active": false, "kinetic_energy": "O 92%", "motion": "stretches Te–O"}, {"frequency_cm-1": 651, "symmetry": "Au (∥ b)", "relative_intensity": 0, "raman_active": false, "kinetic_energy": "O 90%", "motion": "stretches Te–O"}, {"frequency_cm-1": 695, "symmetry": "Bg", "relative_intensity": null, "raman_active": true, "kinetic_energy": "O 99%", "motion": "stretches Te–O"}, {"frequency_cm-1": 721, "symmetry": "Bg", "relative_intensity": null, "raman_active": true, "kinetic_energy": "O 100%", "motion": "stretches Te–O"}, {"frequency_cm-1": 724, "symmetry": "Ag", "relative_intensity": null, "raman_active": true, "kinetic_energy": "O 100%", "motion": "stretches Te–O"}]}, "ground_state": {"method": "r²SCAN+U", "program": "dft", "energy_above_hull_meV_per_atom": 0, "magnetic_order": "antiferromagnetic"}, "notes_on_the_results": {"notes": ["The second strongest line, at 381 cm⁻¹, is 91% as strong as the strongest, so a small error could make them change places.", "The Born charges, as means over directions and each element's atoms, are 2.53 for Sr, 2.58 for Co, 5.02 for Te and −2.11 for O. A line's dipole needn't follow from the mean Born charges, since their principal values run from −2.90 to −1.68 for O."]}, "run_times": {"this_property": ["r²SCAN+U finite-difference Γ-point phonons with their ground state (40 atoms, 32 k-points, spin-polarised): 4.4 h on 16 vCPUs (AMD EPYC).", "r²SCAN+U single point with Berry-phase polarisation, 61 runs (40 atoms, 4×4×4 k-mesh, spin-polarised): 4.2 to 8.0 min each on 16 vCPUs (AMD EPYC), summing to 6.8 h.", "HSE06 single point (40 atoms, 12 k-points, spin-polarised): 26 min on 16 vCPUs (AMD EPYC).", "HSE06 DFPT permittivity and Born charges with their ground state (40 atoms, 12 k-points, spin-polarised): 35 min on 32 vCPUs (AMD EPYC).", "Together these used 205 vCPU-hours."]}}